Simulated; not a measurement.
{"series": "Core levels of the products of the adsorption of the compounds MF3 on dried amorphous SiO₂, with strained, exposed Si and 1.4 free OH per nm²", "what_changes": "the central atom M", "about": "These values are gathered from the members' own records, and the series may have further members that aren't given here. A pair of members is compared in the methods that have both. The methods disagree on it if two put it in opposite orders, each by more than any stated margin, and it's otherwise too close to tell if one is within that margin. Signs are counted likewise. A percentage is null where the mean size is within the margin. Agreement between methods doesn't show that they're right.", "quantities": [{"quantity": "shift of the named atom's line from the free molecule's, in eV", "methods_and_checks": ["Plane-wave PAW DFT in VASP 6.6.1, as the difference of total energies with and without a core hole, corrected on a surface for the hole's periodic images. Each functional takes the same structure, which r²SCAN+rVV10 in our DFT code relaxed, mostly from a learned potential's proposal. Each element's binding energies are tied to one measured line, so the functionals' agreement on their size shows little, and it's their changes between members that test them. The runs have a frozen core, and on our test molecules r²SCAN's 2p shifts of Al, Si, P and S were on average 6 to 7% larger than all-electron PySCF's, by up to 0.6 eV, and some metals' were off by as large a share or more. A small shift whose initial- and final-state parts nearly cancel can be off by a larger one. A member with unlike atoms of an element gives the sort that its note names. Unless the quantity names an element, that atom can be of another element from one member to the next, as the one that binds comes first. Outside metals each face has its own zero, its vacuum level, so a change of binding energy between faces includes that of their potentials, and spectra wouldn't show it as it stands. Members can differ in their site and coverage, and their own records have the known errors."], "members": [{"member": "BF3", "note": "1s of B in BF2, bonded to 2 F, and to O of the surface; counted from free BF3's B bonded to 3 F; its sort is unchecked against measurements", "r²SCAN": -1.95, "HSE06": -1.95, "PBEsol": -1.98}, {"member": "NF3", "note": "1s of F, bonded to Si of the surface; the mean of 1 at -2.40 and 1 at -2.23 in r²SCAN; counted from free NF3's F bonded to N; its sort is unchecked against measurements", "r²SCAN": -2.32, "HSE06": -2.41, "PBEsol": -2.36}, {"member": "ClF3", "note": "2p3/2 of Cl in ClF, bonded to F, and to O of the surface; counted from free ClF3's Cl bonded to 3 F; its own record has a doubt; its sort is unchecked against measurements. Its energy was slow to settle, probably as electrons drifted into a level that the hole pulls down, so every functional's value may include some or all of that transfer. Its values, but for PBEsol's, are from a second start, which stops sooner, with less transfer of electrons, and where a transfer is real the first may be the better.", "HSE06": -1.89, "PBEsol": -2.33}]}, {"quantity": "F 1s binding energy from the clean face's vacuum level, in eV", "methods_and_checks": ["Plane-wave PAW DFT in VASP 6.6.1, as the difference of total energies with and without a core hole, corrected on a surface for the hole's periodic images. Each functional takes the same structure, which r²SCAN+rVV10 in our DFT code relaxed, mostly from a learned potential's proposal. Each element's binding energies are tied to one measured line, so the functionals' agreement on their size shows little, and it's their changes between members that test them. The runs have a frozen core, and on our test molecules r²SCAN's 2p shifts of Al, Si, P and S were on average 6 to 7% larger than all-electron PySCF's, by up to 0.6 eV, and some metals' were off by as large a share or more. A small shift whose initial- and final-state parts nearly cancel can be off by a larger one. A member with unlike atoms of an element gives the sort that its note names. Unless the quantity names an element, that atom can be of another element from one member to the next, as the one that binds comes first. Outside metals each face has its own zero, its vacuum level, so a change of binding energy between faces includes that of their potentials, and spectra wouldn't show it as it stands. Members can differ in their site and coverage, and their own records have the known errors."], "members": [{"member": "BF3", "note": "1s of F, bonded to Si of the surface; its sort is unchecked against measurements", "r²SCAN": 692.74, "HSE06": 692.7, "PBEsol": 692.69}, {"member": "NF3", "note": "1s of F, bonded to Si of the surface; the mean of 1 at 692.39 and 1 at 692.56 in r²SCAN; its sort is unchecked against measurements", "r²SCAN": 692.48, "HSE06": 692.44, "PBEsol": 692.41}, {"member": "ClF3", "note": "1s of F, bonded to Si of the surface; its sort is unchecked against measurements", "r²SCAN": 692.47, "HSE06": 692.43, "PBEsol": 692.43}], "agreement": {"margin": 0.1, "all methods": {"on_each_member's_sign": {"agree": 3, "disagree": 0}, "on_each_pair's_order": {"agree": 2, "disagree": 0, "too_close_to_tell": 1}}, "HSE06 against r²SCAN": {"on_each_member's_sign": {"agree": 3, "disagree": 0}, "on_each_pair's_order": {"agree": 2, "disagree": 0, "too_close_to_tell": 1}, "mean_difference": -0.04, "mean_absolute_difference_as_percent_of_the_mean_size": 0.0, "mean_absolute_difference_in_changes_between_members_as_percent_of_their_mean_size": 0.0}, "PBEsol against r²SCAN": {"on_each_member's_sign": {"agree": 3, "disagree": 0}, "on_each_pair's_order": {"agree": 2, "disagree": 0, "too_close_to_tell": 1}, "mean_difference": -0.0533, "mean_absolute_difference_as_percent_of_the_mean_size": 0.0, "mean_absolute_difference_in_changes_between_members_as_percent_of_their_mean_size": 11.1}}}, {"quantity": "shift from the substrate's own line, of a surface atom that the species has changed, in eV", "methods_and_checks": ["Plane-wave PAW DFT in VASP 6.6.1, as the difference of total energies with and without a core hole, corrected on a surface for the hole's periodic images. Each functional takes the same structure, which r²SCAN+rVV10 in our DFT code relaxed, mostly from a learned potential's proposal. Each element's binding energies are tied to one measured line, so the functionals' agreement on their size shows little, and it's their changes between members that test them. The runs have a frozen core, and on our test molecules r²SCAN's 2p shifts of Al, Si, P and S were on average 6 to 7% larger than all-electron PySCF's, by up to 0.6 eV, and some metals' were off by as large a share or more. A small shift whose initial- and final-state parts nearly cancel can be off by a larger one. A member with unlike atoms of an element gives the sort that its note names. Unless the quantity names an element, that atom can be of another element from one member to the next, as the one that binds comes first. Outside metals each face has its own zero, its vacuum level, so a change of binding energy between faces includes that of their potentials, and spectra wouldn't show it as it stands. Members can differ in their site and coverage, and their own records have the known errors."], "members": [{"member": "BF3", "note": "2p3/2 of surface Si bonded to 3 O, and to F of the species; its sort is unchecked against measurements", "r²SCAN": 0.5, "HSE06": 0.52, "PBEsol": 0.49}, {"member": "NF3", "note": "2p3/2 of surface Si bonded to 3 O, and to F of the species; the mean of 1 at 0.34 and 1 at 0.67 in r²SCAN; its sort is unchecked against measurements", "r²SCAN": 0.5, "HSE06": 0.54, "PBEsol": 0.49}, {"member": "ClF3", "note": "2p3/2 of surface Si bonded to 3 O, and to F of the species; its sort is unchecked against measurements", "r²SCAN": 0.66, "HSE06": 0.71, "PBEsol": 0.61}], "agreement": {"margin": 0.1, "all methods": {"on_each_member's_sign": {"agree": 3, "disagree": 0}, "on_each_pair's_order": {"agree": 2, "disagree": 0, "too_close_to_tell": 1}}, "HSE06 against r²SCAN": {"on_each_member's_sign": {"agree": 3, "disagree": 0}, "on_each_pair's_order": {"agree": 2, "disagree": 0, "too_close_to_tell": 1}, "mean_difference": 0.0367, "mean_absolute_difference_as_percent_of_the_mean_size": 6.6, "mean_absolute_difference_in_changes_between_members_as_percent_of_their_mean_size": 18.7}, "PBEsol against r²SCAN": {"on_each_member's_sign": {"agree": 3, "disagree": 0}, "on_each_pair's_order": {"agree": 2, "disagree": 0, "too_close_to_tell": 1}, "mean_difference": -0.0233, "mean_absolute_difference_as_percent_of_the_mean_size": 4.2, "mean_absolute_difference_in_changes_between_members_as_percent_of_their_mean_size": 25.0}}}]}